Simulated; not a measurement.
{"formula": "Rb2PuF6", "space_group": "P-3m1", "property": "magnetic ground state among collinear orders", "method": {"name": "r²SCAN+U (U = 1 eV on Pu)", "program": "dft", "known_error": "Our tests don't give its error for the magnetic order of a compound of Np or Pu, and it can choose the wrong order, or give one to a crystal that really has none."}, "notes": ["The moments are spins alone, and a site's is that within a sphere whose radius is about 0.4 of its atom's shortest bond.", "The values with spin–orbit coupling rest on a further run, with no atom moved and the spins started along c. All the others leave it out. A small change in an actinide's spin doesn't show that the coupling matters little.", "The moments on plutonium are the spins alone, without the orbital moment, which opposes the spin and is usually as large or larger. The real moments on plutonium, and their order, may be quite different, or they may vanish.", "With spin–orbit coupling a gap in r²SCAN+U is usually too narrow, so it needn't be nearer the real one than the gap without."], "caution": "Some of these results are doubtful; see the notes after them.", "structure": {"cell": {"a": 6.395, "c": 4.672}, "sites": [["Rb", "2d", "1/3", "2/3", 0.2923], ["Pu", "1a", 0, 0, 0], ["F", "6i", 0.1668, 0.8332, 0.7611]], "relaxed_in": "r²SCAN+U (U = 1 eV on Pu)", "starting_structure": "a calculated one from the Open Quantum Materials Database"}, "values": {"magnetic_order": "ferromagnetic", "kind_of_order_is_decided_in_this_method": false, "net_moment_μB_per_formula_unit": 4.0, "magnetisation_T": 0.28, "site_moments_μB": {"Pu": 3.5}, "with_spin_orbit": {"sizes_of_spin_moments_μB": {"Pu": 3.35}, "net_spin_moment_μB_per_formula_unit": 3.86}, "without_it_on_the_same_k_points": {"sizes_of_spin_moments_μB": {"Pu": 3.5}, "net_spin_moment_μB_per_formula_unit": 4.0}}, "ground_state": {"method": "r²SCAN+U", "program": "dft", "energy_above_hull_meV_per_atom": 54}, "notes_on_the_results": {"notes": ["The lowest orders that were compared lie within 1 meV per magnetic atom of each other, so in this method the crystal would order only below about 10 K, if at all, unless other pairs of spins couple more strongly.", "The crystal lies 54 meV per atom above another structure of this formula, one built by analogy with a form of Rb₂ThF₆, in space group P-62m.", "The magnetic order is undecided, since the lowest states are too close to rank with confidence. One of them has opposed spins and no net moment, and the values are for another.", "This is the lowest state found from six collinear starts. With the full k-points, and relaxed only where that promised a gain, the best other state, in which the share of Pu–Pu pairs that are opposed is none at 4.67 Å, all at 6.34 Å and half at 6.43 Å, lies within 0.1 meV per Pu of it.", "An order of the f orbitals strains the crystal by up to 0.9% and shifts atoms by up to 0.06 Å, which is averaged out in the structure that is given.", "The electrons with a U may settle in several states, and this is the lowest that a search found in this cell. The orbitals with a U have less symmetry than the starting structure, and the atoms were free to follow. A run that starts from free atoms' orbitals, with high parallel spins, ends instead in another insulating state. That lies 12 meV per atom above the lowest state that a search of the orbitals finds, with both on a starting guess that a learned potential had relaxed and DFT hadn't."]}}